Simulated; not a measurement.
{"material": "amorphous SiO₂/largely crystalline HfO₂ with an oxide layer of 50% La and 50% Nb", "family": "dipole layers between amorphous silica and largely crystalline hafnia", "design": {"dopant": "La", "codopant": "Nb", "share": 50}, "added_cations_1e14_per_cm2": {"La": 3.63, "Nb": 3.63}, "method": "Learned potentials made this structure. NEP89 quenched the two films, and PET-MAD relaxed them, and then, with every mass set to 25 u, melted the middle of the stack at 5000 K, held it at 3200 K for 4.5 ps, cooled it to 1400 K in 9 ps and then to 100 K, and relaxed it. r²SCAN at 500 eV (PAW, Γ point, dipole correction) then relaxed it for up to 12 steps, towards 0.12 eV/Å. Atoms tagged 0 stayed where the potentials put them, and those tagged 2 moved as one body. The undoped stacks' and crystalline oxides' values were calculated beforehand in the DFT code, with the same PAW files. A threshold shift is the vacuum step of a blank, which is the same stack with a layer of HfO₂, less this stack's.", "check_against_measurements": "This method missed its check: for six elements, differences between mean shifts were 0.32 V off, where 0.25 was allowed and predicting no change gives 0.44. That supports a large change's direction, and not its size. The other quantities are unchecked. No measured shift was compared for Nb.", "limits": "There is no silicon channel, gate metal or fixed charge, and the layer was put at the interface by hand. The potentials have no explicit long-range electrostatics. PET-MAD's energies favour large dipoles more than r²SCAN's do, so it probably exaggerates differences between layers. The slab's free faces can set its gap. The melt's height is fixed by an assumed volume for each oxide, which the added thickness mostly repeats.", "note": "This is one small glass. Its step scatters from glass to glass by 0.6 to 1.2 V, depending on the layer, so only the mean of many is a prediction. A state's shares are as the DFT code divides it among the atoms, and another division would give other shares.", "zero_of_the_shifts": "The blank only adds HfO₂ to HfO₂, which should shift nothing, yet its vacuum step lies 0.26 ± 0.05 V from that of the stack with no layer, for an unknown cause. So the zero of these shifts is unsure by about that much, and those from the blank were mostly more negative than the measured ones.", "threshold_shift_of_all_cells_V": {"mean": -0.347, "standard_error": 0.067, "cells": 127, "mean_from_the_stack_with_no_layer": -0.077}, "r2SCAN": {"vacuum_step_hafnia_less_silica_eV": -2.192, "slab_gap_eV": 3.364, "highest_filled_state_shares": {"O": 0.95, "Si": 0.04, "Hf": 0.0, "Nb": 0.0, "La": 0.01}, "lowest_empty_state_shares": {"O": 0.3, "Si": 0.01, "Hf": 0.03, "Nb": 0.64, "La": 0.02}, "threshold_shift_V": 0.777, "largest_force_left_eV_per_angstrom": 1.257, "dopants": {"La": {"effective_coordination_number": 6.28, "oxygen_bond_angstrom": 2.48, "share_of_its_oxygens_on_Si": 0.3, "share_of_its_oxygens_on_Hf": 0.45}, "Nb": {"effective_coordination_number": 4.82, "oxygen_bond_angstrom": 1.942, "share_of_its_oxygens_on_Si": 0.17, "share_of_its_oxygens_on_Hf": 0.44}}, "Si_O_Si_bridges": 45, "oxygens_on_one_Si": 6, "O_O_bonds": 0}, "structure_from_the_learned_potentials": {"cell_angstrom": [10.5, 10.5, 30.0], "elements": "O O O O O Si Si O Si Si Si O Si Si O O O Si O Si Si O O Si Si Si O O O O O Si O O O O O O O O Si O O O Si O O O O O O O O Si O O O Si Si O Si Si Si O Si O Si O O O O O Hf O O O Hf O Hf O O O O O O O Hf O O O Hf Hf O O O O Hf O O O O O O Hf Hf O Hf O Hf O O Hf O O Hf Hf O O Hf O Hf O Hf O Hf O Hf O O Hf O Hf O O Hf O O O O O O O Hf Hf O O Nb Nb O O O O La O La La O O O O Nb O O O O O La Nb", "tags": "101011000000111100101101001100010011001110100001010111001011010010110110211222221212112212212221212111111112222111222112211211122212121221211211111111111111111111111111", "positions_angstrom": [[9.698, 7.556, 10.563], [6.463, 9.793, 5.443], [8.316, 6.23, 12.345], [7.145, 3.904, 5.824], [6.153, 4.9, 12.717], [9.376, 0.82, 9.226], [5.062, 9.721, 6.281], [4.737, 3.018, 6.367], [2.286, 0.317, 6.36], [1.471, 7.931, 7.629], [6.609, 5.971, 8.716], [3.157, 4.156, 8.097], [1.888, 5.5, 12.151], [9.55, 6.136, 11.332], [1.317, 8.148, 9.207], [1.972, 4.324, 13.283], [5.326, 6.929, 8.341], [5.747, 4.28, 6.558], [2.777, 6.778, 12.567], [3.699, 2.698, 7.556], [0.338, 8.698, 10.356], [4.938, 3.318, 11.086], [3.79, 0.089, 5.724], [5.596, 3.381, 12.581], [8.681, 3.822, 6.392], [6.807, 9.943, 8.71], [10.092, 10.096, 10.022], [4.047, 8.798, 11.338], [4.597, 8.189, 6.171], [6.177, 4.528, 8.109], [0.676, 4.201, 8.736], [3.998, 2.176, 10.36], [8.748, 3.639, 8.011], [8.982, 10.395, 5.504], [0.34, 5.931, 12.259], [6.732, 5.884, 10.298], [1.889, 9.407, 7.072], [8.011, 6.479, 7.995], [9.736, 2.24, 9.939], [7.74, 0.682, 9.236], [2.145, 4.119, 9.392], [4.516, 2.015, 8.775], [1.349, 4.754, 16.188], [9.978, 0.842, 7.72], [9.97, 1.032, 6.104], [5.452, 10.163, 7.82], [8.366, 7.775, 5.681], [2.456, 2.727, 10.155], [2.732, 6.909, 7.377], [1.328, 8.831, 11.631], [0.962, 0.732, 5.496], [2.87, 9.124, 13.676], [7.904, 1.811, 16.265], [2.771, 8.382, 12.254], [9.45, 2.54, 5.744], [2.49, 1.681, 7.234], [6.076, 7.538, 12.202], [7.912, 9.303, 6.022], [5.664, 8.927, 11.485], [6.376, 9.114, 10.039], [9.066, 6.73, 6.736], [6.775, 6.129, 11.894], [4.341, 6.862, 7.032], [4.889, 5.607, 6.127], [6.903, 0.738, 13.425], [9.337, 5.275, 6.054], [9.726, 3.728, 9.284], [6.159, 10.12, 12.479], [0.046, 7.358, 7.066], [2.271, 5.212, 10.594], [9.321, 4.849, 10.371], [7.828, 9.237, 7.656], [9.611, 9.406, 23.017], [9.344, 5.913, 20.769], [4.31, 7.731, 18.745], [0.223, 0.656, 22.738], [6.942, 7.655, 24.108], [5.791, 2.406, 24.547], [4.351, 2.404, 23.028], [2.983, 9.397, 24.49], [6.857, 5.938, 20.681], [0.538, 5.906, 24.553], [0.019, 1.94, 16.799], [5.791, 5.909, 24.547], [6.747, 2.393, 20.741], [9.389, 9.384, 20.949], [6.943, 4.156, 24.113], [2.981, 5.9, 24.501], [1.305, 0.804, 19.265], [0.224, 4.154, 22.741], [9.608, 2.406, 23.02], [2.768, 7.697, 20.227], [2.946, 0.654, 22.542], [5.471, 4.154, 22.732], [2.982, 2.396, 24.506], [6.621, 7.616, 15.633], [9.609, 5.906, 23.016], [3.829, 2.415, 20.831], [0.539, 2.403, 24.557], [9.212, 3.995, 18.715], [9.364, 2.386, 20.812], [4.216, 0.603, 19.006], [3.661, 6.657, 15.401], [5.31, 2.499, 19.253], [8.082, 7.59, 20.406], [5.273, 5.818, 17.149], [0.188, 9.5, 19.37], [5.472, 7.652, 22.722], [4.354, 5.902, 23.027], [2.948, 7.642, 22.542], [8.23, 2.41, 24.485], [5.483, 5.861, 19.191], [6.893, 9.421, 20.488], [4.129, 5.985, 20.823], [1.691, 7.651, 24.127], [1.689, 4.151, 24.133], [8.199, 4.156, 22.528], [8.913, 9.833, 16.417], [8.188, 8.066, 16.918], [8.198, 0.66, 22.528], [6.94, 0.656, 24.111], [4.033, 4.211, 18.894], [2.859, 0.504, 20.465], [8.23, 9.406, 24.478], [2.736, 4.332, 20.42], [1.336, 3.549, 19.306], [7.974, 0.728, 20.435], [2.946, 4.144, 22.549], [0.54, 9.404, 24.554], [4.356, 9.402, 23.019], [4.603, 3.166, 13.836], [1.691, 0.652, 24.129], [3.632, 9.035, 16.38], [0.227, 7.656, 22.733], [8.039, 4.163, 20.385], [5.791, 9.406, 24.541], [8.231, 5.91, 24.48], [1.662, 6.036, 20.202], [8.201, 7.654, 22.526], [4.144, 9.345, 20.839], [6.552, 4.125, 18.953], [5.469, 0.656, 22.726], [10.37, 2.3, 18.761], [5.473, 9.466, 19.109], [6.868, 7.483, 18.619], [3.878, 1.014, 11.452], [6.402, 0.973, 16.658], [9.69, 0.809, 15.416], [6.728, 2.194, 12.714], [6.109, 9.552, 17.16], [9.302, 0.516, 18.938], [5.19, 2.35, 17.072], [3.588, 0.852, 13.697], [0.686, 10.358, 15.003], [1.705, 8.255, 15.638], [4.064, 4.298, 15.921], [5.869, 0.685, 14.75], [9.738, 7.004, 16.426], [8.399, 0.448, 13.898], [1.623, 9.303, 20.794], [1.094, 3.498, 14.837], [1.496, 8.131, 18.489], [6.67, 0.917, 18.725], [2.46, 2.356, 15.199], [9.312, 7.996, 18.805], [10.088, 2.576, 14.338], [0.143, 5.846, 18.344], [4.913, 7.616, 16.418]]}, "structure_after_r2SCAN": {"cell_angstrom": [10.5, 10.5, 30.0], "elements": "O O O O O Si Si O Si Si Si O Si Si O O O Si O Si Si O O Si Si Si O O O O O Si O O O O O O O O Si O O O Si O O O O O O O O Si O O O Si Si O Si Si Si O Si O Si O O O O O Hf O O O Hf O Hf O O O O O O O Hf O O O Hf Hf O O O O Hf O O O O O O Hf Hf O Hf O Hf O O Hf O O Hf Hf O O Hf O Hf O Hf O Hf O Hf O O Hf O Hf O O Hf O O O O O O O Hf Hf O O Nb Nb O O O O La O La La O O O O Nb O O O O O La Nb", "tags": "101011000000111100101101001100010011001110100001010111001011010010110110211222221212112212212221212111111112222111222112211211122212121221211211111111111111111111111111", "positions_angstrom": [[9.757, 7.55, 10.679], [6.463, 9.793, 5.443], [8.333, 6.237, 12.373], [7.145, 3.904, 5.824], [6.074, 5.037, 12.692], [9.308, 0.852, 9.195], [5.062, 9.721, 6.281], [4.737, 3.018, 6.367], [2.286, 0.317, 6.36], [1.471, 7.931, 7.629], [6.609, 5.971, 8.716], [3.157, 4.156, 8.097], [2.026, 5.659, 12.104], [9.604, 6.104, 11.387], [1.272, 8.135, 9.197], [2.468, 4.75, 13.404], [5.326, 6.929, 8.341], [5.747, 4.28, 6.558], [2.737, 7.108, 12.289], [3.699, 2.698, 7.556], [0.281, 8.75, 10.302], [4.883, 3.568, 10.857], [3.79, 0.089, 5.724], [5.672, 3.478, 12.268], [8.681, 3.822, 6.392], [6.807, 9.943, 8.71], [9.924, 10.062, 9.951], [4.147, 9.015, 11.104], [4.597, 8.189, 6.171], [6.177, 4.528, 8.109], [0.676, 4.201, 8.736], [4.001, 2.244, 10.353], [8.748, 3.639, 8.011], [8.982, 10.395, 5.504], [0.41, 5.812, 12.281], [6.768, 5.922, 10.3], [1.889, 9.407, 7.072], [8.011, 6.479, 7.995], [9.706, 2.245, 9.938], [7.668, 0.744, 9.197], [2.148, 4.13, 9.391], [4.516, 2.015, 8.775], [1.446, 5.566, 15.894], [9.978, 0.842, 7.72], [9.97, 1.032, 6.104], [5.452, 10.163, 7.82], [8.366, 7.775, 5.681], [2.437, 2.726, 10.147], [2.732, 6.909, 7.377], [1.339, 9.144, 11.46], [0.962, 0.732, 5.496], [2.901, 9.456, 13.365], [8.326, 2.597, 15.409], [2.813, 8.696, 11.97], [9.45, 2.54, 5.744], [2.49, 1.681, 7.234], [6.067, 7.632, 12.176], [7.912, 9.303, 6.022], [5.753, 9.005, 11.371], [6.504, 8.98, 9.949], [9.066, 6.73, 6.736], [6.803, 6.24, 11.874], [4.341, 6.862, 7.032], [4.889, 5.607, 6.127], [7.138, 0.996, 12.914], [9.337, 5.275, 6.054], [9.726, 3.736, 9.288], [6.424, 10.238, 12.175], [0.046, 7.358, 7.066], [2.319, 5.252, 10.555], [9.326, 4.868, 10.372], [7.828, 9.237, 7.656], [9.97, 10.093, 22.426], [9.707, 6.61, 20.183], [4.621, 8.43, 18.119], [0.583, 1.344, 22.147], [7.301, 8.343, 23.518], [6.15, 3.093, 23.957], [4.711, 3.092, 22.437], [3.342, 10.085, 23.899], [7.214, 6.606, 20.087], [0.898, 6.594, 23.963], [0.327, 2.789, 16.219], [6.151, 6.597, 23.957], [7.118, 3.061, 20.132], [9.769, 10.098, 20.357], [7.302, 4.844, 23.523], [3.341, 6.588, 23.911], [1.675, 1.489, 18.66], [0.583, 4.842, 22.15], [9.967, 3.094, 22.429], [3.123, 8.373, 19.636], [3.305, 1.342, 21.952], [5.83, 4.842, 22.141], [3.342, 3.084, 23.916], [6.874, 8.322, 15.081], [9.969, 6.594, 22.426], [4.207, 3.091, 20.242], [0.898, 3.091, 23.966], [9.544, 4.658, 18.166], [9.739, 3.056, 20.238], [4.584, 1.286, 18.422], [3.88, 7.311, 14.99], [5.69, 3.169, 18.614], [8.415, 8.279, 19.827], [5.65, 6.518, 16.566], [0.547, 10.189, 18.766], [5.832, 8.34, 22.131], [4.713, 6.59, 22.436], [3.308, 8.33, 21.951], [8.589, 3.097, 23.895], [5.836, 6.526, 18.564], [7.264, 10.097, 19.949], [4.496, 6.684, 20.227], [2.05, 8.339, 23.536], [2.048, 4.838, 23.542], [8.558, 4.843, 21.938], [8.83, 10.692, 15.926], [8.443, 8.781, 16.334], [8.558, 1.348, 21.938], [7.299, 1.344, 23.52], [4.409, 4.863, 18.304], [3.224, 1.2, 19.866], [8.589, 10.094, 23.887], [3.141, 5.009, 19.835], [1.678, 4.217, 18.83], [8.357, 1.391, 19.852], [3.306, 4.831, 21.958], [0.899, 10.091, 23.964], [4.715, 10.09, 22.429], [4.835, 3.112, 13.593], [2.05, 1.34, 23.538], [3.927, 9.811, 15.706], [0.586, 8.344, 22.142], [8.36, 4.839, 19.811], [6.15, 10.093, 23.95], [8.59, 6.597, 23.89], [2.038, 6.714, 19.628], [8.56, 8.341, 21.935], [4.494, 10.028, 20.258], [6.918, 4.799, 18.352], [5.828, 1.344, 22.135], [10.734, 3.001, 18.242], [5.83, 10.143, 18.572], [7.2, 8.174, 18.076], [4.034, 1.257, 11.626], [6.982, 1.585, 16.103], [9.921, 1.471, 14.658], [6.93, 2.419, 12.138], [6.327, 10.19, 16.639], [9.682, 1.22, 18.336], [5.733, 2.961, 16.485], [3.672, 1.054, 13.993], [0.901, 10.881, 14.77], [1.768, 8.614, 15.315], [4.614, 4.966, 15.119], [6.291, 1.026, 14.341], [10.113, 7.917, 15.796], [8.721, 0.856, 13.255], [1.986, 9.988, 20.177], [1.373, 3.94, 14.982], [1.825, 8.777, 17.895], [7.083, 1.539, 18.159], [2.904, 3.08, 15.425], [9.622, 8.72, 18.224], [10.671, 2.977, 13.777], [0.432, 6.541, 17.89], [5.169, 8.366, 15.883]]}, "run_times": ["melt and quench of 2 cells with the learned potential PET-MAD, 64 runs (168 atoms): 2,417 to 5,120 s each on 4 vCPUs (AMD EPYC, Intel Xeon).", "r²SCAN relaxation, 127 runs (168 atoms): 125 to 1,059 s each on 16 vCPUs (AMD EPYC, Intel Xeon).", "HSE06 single point, 4 runs (168 atoms): 414 to 1,059 s each on 16 vCPUs (AMD EPYC, Intel Xeon)."]}